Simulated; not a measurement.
{"material": "amorphous Al₆₆Si₃₄ oxide", "nominal_atomic_percent": {"Al": 24.72, "O": 62.55, "Si": 12.73}, "how_its_cells_were_made": "The learned potential PET-MAD-S 1.6 cooled 6 melts of about 98 atoms (starting temperature 3600 to 4100 K) at 80 to 91 K/ps, with its pressure corrected to DFT's, to 45% of their starting temperature, and then to 300 K in a few ps. VASP, in r²SCAN+rVV10 without spin, then relaxed each glass's atoms and volume at 0 K. Springs kept the hot anions from pairing. So fast a quench leaves more disorder than a real glass has, and the composition may really crystallise or unmix.", "cell": "Number 1 of 6. One cell's values scatter about the glass's.", "atoms_in_the_cell": {"Al": 24, "O": 62, "Si": 13}, "structure": {"method": "A learned potential's quench, last relaxed in r²SCAN+rVV10 by our DFT code.", "cubic_cell_side_angstrom": 10.515, "positions_angstrom": {"Al": [[5.07, 0.26, 2.76], [7.95, 7.28, 8.96], [10.48, 6.02, 3.71], [8.74, 1.46, 3.72], [5.47, 1.44, 7.88], [3.01, 8.03, 1.0], [9.84, 5.95, 6.68], [1.89, 10.2, 2.82], [5.78, 6.45, 0.38], [4.77, 5.29, 4.22], [9.43, 10.03, 8.73], [2.01, 9.43, 9.46], [6.71, 9.62, 7.38], [8.38, 7.6, 2.05], [5.29, 3.11, 0.15], [1.15, 8.6, 6.88], [7.66, 4.53, 0.66], [2.94, 2.03, 1.36], [7.77, 7.08, 5.5], [8.41, 1.75, 6.76], [0.41, 3.4, 1.86], [3.12, 5.06, 1.59], [10.34, 5.71, 0.63], [0.53, 7.15, 9.1]], "O": [[10.45, 2.84, 9.12], [6.34, 7.41, 9.59], [2.17, 3.46, 8.0], [7.37, 8.82, 5.85], [3.58, 9.4, 10.48], [0.73, 5.34, 9.4], [7.82, 2.9, 3.74], [0.35, 8.98, 8.68], [5.38, 1.9, 3.15], [2.63, 8.52, 2.74], [5.72, 10.1, 1.25], [8.35, 6.68, 7.29], [3.32, 0.53, 2.32], [6.82, 2.97, 1.28], [5.82, 4.78, 0.08], [2.66, 8.86, 7.89], [0.43, 4.28, 3.68], [2.3, 3.19, 5.39], [6.25, 6.22, 5.51], [1.11, 0.32, 4.17], [4.19, 6.83, 7.19], [9.47, 6.96, 9.97], [2.74, 8.47, 5.57], [5.85, 4.54, 3.12], [0.65, 6.97, 7.29], [0.02, 9.55, 6.05], [1.42, 6.77, 4.24], [4.42, 4.6, 5.8], [9.46, 0.88, 7.77], [1.23, 2.24, 0.64], [3.74, 3.58, 0.97], [10.43, 4.39, 7.02], [9.66, 1.32, 2.23], [4.31, 1.49, 0.12], [6.0, 5.1, 7.93], [1.89, 2.63, 2.77], [9.33, 6.28, 5.02], [5.59, 0.01, 8.99], [7.62, 7.87, 3.66], [1.73, 0.63, 9.31], [4.2, 6.93, 4.03], [8.08, 4.54, 9.45], [9.58, 1.51, 5.31], [4.01, 1.82, 7.08], [5.08, 9.29, 6.84], [8.8, 9.22, 1.45], [7.37, 6.32, 1.3], [9.91, 6.68, 2.18], [9.79, 0.51, 10.28], [0.85, 9.97, 1.47], [1.73, 7.77, 10.33], [4.03, 6.58, 1.08], [6.04, 2.75, 8.98], [8.01, 9.06, 8.5], [1.47, 1.2, 6.63], [6.86, 0.84, 6.92], [1.37, 5.03, 1.36], [7.79, 3.33, 7.08], [9.45, 4.23, 1.17], [5.46, 9.58, 3.96], [7.87, 0.01, 3.83], [3.16, 4.74, 3.38]], "Si": [[7.06, 3.96, 8.35], [0.56, 1.56, 9.83], [9.82, 10.44, 1.36], [5.23, 5.67, 6.67], [4.89, 10.46, 10.45], [2.78, 7.58, 4.14], [1.99, 3.74, 3.95], [7.0, 9.29, 4.29], [6.45, 3.07, 2.91], [0.7, 4.06, 8.37], [2.56, 2.41, 6.79], [0.41, 0.54, 5.6], [3.84, 8.36, 6.87]]}}, "density": {"method": "The volume that VASP's r²SCAN+rVV10 gave after the learned potential's quench.", "known_error": "It was 4% from the measured density (root mean square) in 45 oxide glasses and dense films.", "g_per_cm3": 2.86}, "thermal_conductivity": {"method": "Calculated by the harmonic theory of Allen and Feldman, in r²SCAN+rVV10 without spin, by our plane-wave PAW DFT code. That relaxed the cell's atoms again at its volume, to 0.003 eV/Å, and found its force constants by perturbation theory, at 500 eV and Γ. They were interpolated to 4×4×4 wavevectors, with the long-ranged forces of the Born charges. A mode's diffusivity sums its couplings to the others by the heat flux, and we gave that sum's delta function a Gaussian's standard deviation of 1.5 meV, which is four spacings of the lower half of the modes. The modes have Bose–Einstein statistics, and the structure is frozen at every temperature. Anharmonicity, the long free paths of sound waves, any electrons' heat and a film's interfaces are left out.", "known_error": "It usually reads low, and it failed its check on films. For about 55 bulk oxide glasses at room temperature, it gave a median 0.8 of the measured value, and 0.65 to 1.1 for eight in ten. About a quarter of those were measured as diffusivities, which we multiplied by our own heat capacities. For 19 oxide and nitride films the median was 0.8 too, but that range was 0.5 to 1.6, and it predicted the changes between one laboratory's films no better than assuming none. In–Zn and In–Ga–Zn oxides read 0.45 to 0.75, and no oxide of Hf or Zr could be checked. Other temperatures are nearly unchecked, and the cold values can be much lower still, as Si₃N₄'s was at 100 K.", "at_300_k_w_per_m_k": 1.19, "along_x_y_and_z_at_300_k_w_per_m_k": [1.19, 1.21, 1.17], "by_temperature_w_per_m_k": {"100 K": 0.487, "150 K": 0.747, "200 K": 0.941, "250 K": 1.08, "300 K": 1.19, "400 K": 1.32, "500 K": 1.4, "600 K": 1.45}}, "dielectric_response": {"method": "Perturbation theory in r²SCAN+rVV10 by our DFT code, on a shifted 2×2×2 mesh, with the ions' part from the harmonic modes at Γ. One soft mode can dominate that part in a cell.", "known_error": "These weren't themselves checked against measurements. In 356 oxide cells both constants were a median 2% above those of a method in VASP, whose static constant erred by about 25% against measured oxides. That one was 1.6 to 1.8 times too high for five of nine films with much La or Zr, and only 0.4 to 0.6 of the four highest measured constants, those of Nb₂O₅, SrTa₂O₆, LaLuO₃ and a bismuth borate.", "electronic_dielectric_constant": 2.6, "static_dielectric_constant": 6.89, "mean_born_charges_e": {"Al": 2.76, "O": -1.74, "Si": 3.18}}, "run_times": ["r²SCAN+rVV10 relaxation, perturbation theory with a field and Allen–Feldman sums in our DFT code (99 atoms): 303 s on 16 vCPUs (AMD EPYC)."]}